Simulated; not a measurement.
{"formula": "Be2Am2SiO7", "space_group": "P-42_1m", "property": "magnetic ground state among collinear orders", "method": {"name": "r²SCAN", "program": "dft", "known_error": "On compounds of Ce, Yb and the actinides in our tests, it told rightly whether a magnet has a net moment or is an antiferromagnet in 29 of 41, and gave moments to 30 of 43 that have no magnetic order."}, "notes": ["The moments are spins alone, and a site's is that within a sphere whose radius is about 0.4 of its atom's shortest bond.", "The values with spin–orbit coupling rest on a further run, with no atom moved and the spins started along c. All the others leave it out.", "Nearly all the compounds of Am from which the hull is built are copies of like elements' compounds, so a missing competing phase is likelier than usual.", "A partly filled 5f shell has several states in r²SCAN, and a calculation can end in one that is up to 0.1 eV per atom above the lowest, with another gap and another ranking of the magnetic orders. In our tests against measurement, r²SCAN bound trivalent americium too weakly, by about 0.8 eV for each Am atom, and tetravalent by 0.4. So it can make americium divalent where it really isn't.", "The moments on americium are the spins alone, without the orbital moment. In trivalent americium, the usual kind, the orbital moment cancels the spin, so americium may really have no moment.", "r²SCAN puts the filled 5f levels of americium too high and the empty ones too low, so the real gap may be much wider than r²SCAN's, as it was by 1.5 to 2 eV in our tests of three dioxides.", "The ground state's band edges weren't searched for again with spin–orbit coupling, so its gap with that may be too wide. The ground state's two gaps alone don't show whether spin–orbit coupling has inverted the bands.", "With spin–orbit coupling a gap in r²SCAN is usually too narrow, unless the bands are inverted, so it needn't be nearer the real one than the gap without."], "caution": "Some of these results are doubtful; see the notes after them.", "structure": {"cell": {"a": 7.437, "c": 4.89}, "sites": [["Be", "4e", 0.1359, 0.6359, 0.0362], ["Am", "4e", 0.3393, 0.8393, 0.495], ["Si", "2a", 0, 0, 0], ["O", "2c", 0, 0.5, 0.1665], ["O", "4e", 0.142, 0.642, 0.7118], ["O", "8f", 0.0792, 0.8365, 0.1886]], "relaxed_in": "r²SCAN", "starting_structure": "a guess, made by putting other elements into another crystal's structure, with its cell estimated from like compounds, by learned potentials and a fit to DFT's volumes"}, "values": {"magnetic_order": "antiferromagnetic", "kind_of_order_is_decided_in_this_method": true, "net_moment_μB_per_formula_unit": 0.0, "site_moments_μB": {"Am": [5.41, -5.41]}, "with_spin_orbit": {"sizes_of_spin_moments_μB": {"Am": 5.24}}, "without_it_on_the_same_k_points": {"sizes_of_spin_moments_μB": {"Am": 5.41}}, "list_of_orders": [{"order": "parallel spins", "energy_meV_per_magnetic_atom": 0}, {"order": "spins opposed in none of the Am–Am pairs at 3.39 Å, none at 3.95 Å, all at 4.88 Å and none at 5.59 Å", "energy_meV_per_magnetic_atom": 1.7}, {"order": "spins opposed in all of the Am–Am pairs at 3.39 Å, half at 3.95 Å, all at 4.88 Å and all at 5.59 Å", "energy_meV_per_magnetic_atom": 3.4}, {"order": "the ground state's order (spins opposed in all of the Am–Am pairs at 3.39 Å, half at 3.95 Å, all at 4.88 Å and none at 5.59 Å)", "energy_meV_per_magnetic_atom": 3.4}]}, "ground_state": {"method": "r²SCAN", "program": "dft", "energy_above_hull_meV_per_atom": 4}, "notes_on_the_results": {"notes": ["By their coarse meshes of k-points, the list's energies can be several meV off.", "Spins are opposed in all of the Am–Am pairs at 3.38 Å and in half at 3.95 Å.", "This is the lowest state found from 12 collinear starts. The list's distances and energies, per Am, are from rougher runs with fewer k-points, on the structure relaxed from parallel spins. With the two compared states relaxed and with the full k-points, this state lies 3.7 meV per Am below parallel spins. The list leaves out further states, from +3.9 up."]}}